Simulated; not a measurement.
{"step": "Mo(CH2CHCH2)Cp(CO)2* → Mo(CH2CHCH2)(CO)2* + (Cp)*", "covered_by": "NH*, 18 in the cell, or 10.8 a nm²", "abbreviations": {"Cp": "cyclopentadienyl, C5H5"}, "face": "Mo(321)", "about": "Part of a network of reactions for the thermal atomic layer deposition of Mo on itself. The slab was cut from the crystal at rev-vdW-DF2's lattice (a = 3.149 Å), and is 8.2 Å thick, with its lowest 45% of atoms held. It has narrow (110) terraces, between close-packed steps. In rev-vdW-DF2's tests of this slab with Cl, CO and an adatom, a finer k-mesh than the energies' moved an energy of adsorption by up to 0.02 eV (0.9%), a wider cell (where the site was the same) by 0.010 eV (0.5%), and more held layers by 0.007 eV (0.4%), where the percentages are of those energies' mean size.", "method": "Plane-wave PAW DFT in our DFT code. rev-vdW-DF2 made the structures and vibrations, from starts that learned potentials proposed, and r²SCAN+rVV10, optB88-vdW and RPBE are single points on those structures. optB88-vdW is close kin to rev-vdW-DF2, so their agreement shows little. RPBE has no dispersion, so it binds large fragments too weakly, to the slab and to each other. A star marks what is adsorbed. Energies are electronic, with no zero-point energy unless they say so. PET-MAD ran with D3 dispersion. The slab is Mo99, with its lowest 45 atoms held, in a cell of 1.67 nm² by 30 Å, with a dipole correction. Its k-mesh is 2×2 shifted for structures and 2×2 shifted for energies, which are extrapolated from a Gaussian smearing of 0.2 eV. Each energy had a search for lower electronic states. rev-vdW-DF2's also tested for a magnet, and the other methods have spin only where it found one. In a bond or a structure the slab's atoms are marked (s) and the layer's (l), and z is from the slab's highest atom under the layer alone. Atoms count as bonded within 1.22 times the sum of their covalent radii plus 0.1 Å, and hollows of different stacking aren't told apart. Wavenumbers are with the slab held still, so by the reduced mass the stretch of a bond to one of its atoms is too low, by up to about half where that atom is much the lighter. The layer is held still too, so the stretch of a heavy atom's bond to one of its light atoms can be several times too low. The layer's copies are spectators, and whatever the equation names is added to them. Every structure has that same count, which stay whole on the slab but are arranged anew, and its energy is taken against the layer alone, as its own search arranged it, which needn't be the lowest way. What is added can squeeze the spectators into the rest of a small cell, which can cost more than on a wide face at this coverage. Only a metal atom that is added, bare or in a complex, may bond to spectators, and not if one of its ligands is their like. Any other bond to one counts as another species, and so as another step. Whether such a layer would form, or last at a process's temperature, isn't tested here. Each reactant and product is at its lowest found, in a cell of its own with the whole layer. But Mo(CH2CHCH2)Cp(CO)2* was sought by landing the free molecule, so a lower form may lie behind a barrier. A path may pass through such a form, and the values still count from the given one.", "the_layer_alone_in_rev-vdW-DF2": {"copies_by_their_bonds": {"N to 3 Mo": 18}}, "search": "The learned potential PET-MAD began 64 scans, tried tops in 64 further arrangements of the spectators, and refined the lowest. A further search put DFT's top on the clean face among the spectators. DFT tried only the lowest few paths, and a lower one may exist. Moves between sites, of the spectators too, are taken to be faster than the step.", "known_errors": ["Against 15 barriers of small molecules on Ru, Rh, Ir and NiAl, derived from measurements (three are those of functionals that match molecular beams, one of them RPBE), the mean absolute error was 0.41 eV (46% of the mean size) in rev-vdW-DF2, 0.50 (55%) in r²SCAN+rVV10, 0.35 (39%) in optB88-vdW and 0.16 (18%) in RPBE. On average rev-vdW-DF2 put the 7 from the gas 0.56 eV (77%) too low, the 5 splittings on the surface 0.29 eV (31%) too low and the 3 recombinations 0.28 eV (22%) too high. In rev-vdW-DF2, 29 differences between them of over 0.2 eV (0.87 on average) were 58% off, and 86% had the right sign. So rev-vdW-DF2 missed our pass mark (0.2 eV and 25%, with differences under 50% off and 85% right in sign). RPBE met it. Trends between faces are barely tested. No measured case had a halogen, a precursor or a large ligand, or was on Mo or a silicide.", "In all 26 whole reactions that were checked against tabulated enthalpies (of metal halides, carbonyls and RuO₄), all four methods put the way from the gaseous precursor to the film too far uphill, by a mean 1.6 to 1.9 eV a molecule (47% to 57% of the mean size). Their spread doesn't show this error, and how it's shared among the steps is unknown.", "That check is of clean faces. Among spectators only two values were checked, water's binding among O on Ru and CO's barrier to burning among O on Rh (with 0.44 of a layer, against the measured 0.5), and the mean absolute error was 0.18 eV (20% of the mean size) in rev-vdW-DF2, 0.33 (37%) in r²SCAN+rVV10, 0.18 (21%) in optB88-vdW and 0.27 (30%) in RPBE. These are too few for a pass.", "A lower arrangement may exist. A fragment that is no step's reactant has seldom had such a start.", "Of 161 random states and tops on covered faces, a search twice as long from another seed found one lower by over 0.1 eV for 29 (18%), by 1.12 eV at most, and only a higher one for 25. It found one for 1 of the 2 that had none.", "In 14 random cases with no spin in the narrower cells, VASP's r²SCAN+rVV10 gave the saddles' heights over their two ends within 0.008 eV of this program's on average (1.0% of their mean size), and 0.04 eV at worst."], "outcome": "On the lowest proposed path DFT couldn't converge this step's saddle, so the barrier is only an estimate, which may be too high or too low. The top is no stationary point: DFT relaxed it with its reacting coordinates held where PET-MAD's path was highest, and with springs on any other bond within the adsorbate that was about to part. Its distances from the slab were held too, as a first relaxation slid away from that point or was otherwise unsound. ", "top_above_the_reactants_eV": {"clean": {"rev-vdW-DF2": 0.53, "r²SCAN+rVV10": 0.59, "optB88-vdW": 0.51, "RPBE": 0.44}}, "top_above_the_free_molecule_eV": {"clean": {"rev-vdW-DF2": -5.16, "r²SCAN+rVV10": -5.76, "optB88-vdW": -4.66, "RPBE": -1.91}}, "in_rev-vdW-DF2": {"apart": {"Mo(CH2CHCH2)Cp(CO)2*": "it lies clear of the slab"}, "at_the_top": {"bonds_to_the_slab_Å": {"Mo1–Mo(s)": [3.36, 3.4]}, "own_bonds_Å": {"Mo1–C2": 2.41, "Mo1–C5": 2.25, "C2–C5": 1.41, "Mo1–C7": 2.31, "C5–C7": 1.42, "C10–C12": 1.4, "Mo1–C14": 2.42, "C12–C14": 1.45, "C14–C16": 1.44, "C10–C18": 1.42, "C16–C18": 1.4, "Mo1–C20": 1.93, "C20–O21": 1.18, "Mo1–C22": 1.94, "C22–O23": 1.16}, "bader_charge_e": -0.23, "bader_charges_e": {"Mo1": 1.33, "C2": -0.15, "C5": -0.15, "C7": -0.16, "C10": -0.06, "C12": -0.16, "C14": -0.25, "C16": -0.09, "C18": -0.04, "C20": 0.74, "O21": -1.16, "C22": 0.85, "O23": -1.14}, "work_function_eV": {"the_layer_alone": 2.89, "with_it": 3.97}, "wavenumbers_cm-1": "46i 26 44 45 68 78 93 96 117 125 138 150 154 164 170 281 298 345 376 438 459 475 505 533 550 572 577 598 688 708 726 752 765 808 818 833 842 870 883 911 934 990 1001 1016 1045 1064 1114 1203 1221 1247 1321 1338 1386 1412 1447 1454 1480 1828 1959 3024 3024 3079 3088 3089 3096 3103 3108 3114 3130", "to_the_nearest_spectators_Å": ["Mo1–N(l) 2.29", "H6–H(l) 1.80", "H15–H(l) 1.83", "H6–H(l) 2.00"]}}, "notes": ["Mo(CH2CHCH2)Cp(CO)2* is bound differently on the clean face (Mo to 6 Mo; C to 3 Mo (×3); H to 1 Mo (×3); C to 1 Mo (×6); C to 2 Mo; O to 1 Mo (×2)), so the two faces' values are of unlike states.", "The two faces' tops are bound in unlike ways, so their difference includes a change of path.", "In RPBE the reactant lies above the free molecule at this structure, so barriers and rates from that state mean little there."], "doubts": ["Some of these results are doubtful; see the notes after them."], "notes_on_the_results": {"doubts": ["In rev-vdW-DF2 1 of 6 starts of Mo(CH2CHCH2)Cp(CO)2* didn't stay as they were. The lowest of those became Mo(CH2CHCH2)(CO)2* + (Cp)*, 6.07 eV above the given state, which may be short-lived.", "On PET-MAD 6 of 56 starts of Mo(CH2CHCH2)Cp(CO)2* broke up, so it may split where it reaches the slab, as most of those starts put it in a ready hole in the layer. Its state is only the lowest that stayed whole.", "Mo(CH2CHCH2)Cp(CO)2* on the clean face has a ring that lies on the slab, and holds its Mo by only one carbon, so it's well on the way to splitting.", "In rev-vdW-DF2 1 of 5 starts of Mo(CH2CHCH2)Cp(CO)2* on the clean face didn't stay as they were. The lowest of those became MoCp(CO)2* + CH2CHCH2*, 0.60 eV above the given state, which may be short-lived."]}, "run_times": ["a search for a fragment's layers with the learned potential PET-MAD (171 atoms): 4,834 s on 16 vCPUs (Intel Xeon).", "anneals by molecular dynamics, and relaxations with a learned potential, and not DFT (135 atoms): 93 s on one shared H100.", "relaxations with a learned potential, and not DFT (135 atoms): 2 s on one shared H100.", "rev-vdW-DF2 relaxation of a slab in our DFT code, 4 runs (135 atoms): 174 to 371 s each on 16 vCPUs (AMD EPYC, Intel Xeon).", "rev-vdW-DF2 single point on a slab in our DFT code, with a search for lower electronic states, 4 runs (135 to 158 atoms): 61 to 3,904 s each on 16 vCPUs (AMD EPYC, Intel Xeon).", "a search for a fragment's poses with the learned potential PET-MAD (122 atoms): 4,320 s on 16 vCPUs (Intel Xeon).", "a search for a step's saddles with the learned potential PET-MAD, 3 runs (122 to 158 atoms): 1,611 to 8,054 s each on 16 vCPUs (AMD EPYC, Intel Xeon).", "a search for a fragment's poses among spectators with the learned potential PET-MAD (158 atoms): 2,374 s on 16 vCPUs (Intel Xeon).", "rev-vdW-DF2 search for a saddle and its ends in our DFT code, with the learned potential PET-MAD choosing the steps (158 atoms): 27,248 s on 16 vCPUs (Intel Xeon).", "r²SCAN+rVV10 single point on a slab in our DFT code, with a search for lower electronic states, 2 runs (135 to 158 atoms): 407 to 657 s each on 16 vCPUs (Intel Xeon).", "optB88-vdW single point on a slab in our DFT code, with a search for lower electronic states, 2 runs (135 to 158 atoms): 78 to 217 s each on 16 vCPUs (AMD EPYC, Intel Xeon).", "RPBE single point on a slab in our DFT code, with a search for lower electronic states, 2 runs (135 to 158 atoms): 78 to 96 s each on 16 vCPUs (Intel Xeon).", "rev-vdW-DF2 relaxation of a held top in our DFT code, with the learned potential PET-MAD choosing the steps (158 atoms): 266 s on 16 vCPUs (Intel Xeon).", "rev-vdW-DF2 force constants of an adsorbate by finite differences in our DFT code, 4 runs (158 atoms): 2,467 to 5,907 s each on 16 vCPUs (Intel Xeon)."]}